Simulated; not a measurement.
{"formula": "Fe4O2(O3)(AsO4)3(O2)2", "space_group": "Cmm2", "property": "magnetic ground state among collinear orders", "method": {"name": "r²SCAN+U (U = 2.5 eV on Fe)", "program": "dft", "known_error": "On oxides and halides with a U in our tests, it told rightly whether a magnet has a net moment or is an antiferromagnet in 158 of 184, missed measured ordered moments by 0.3 μB on average, and gave an order to 10 of 11 that really have none. Its competing phases and elements may have used any of our builds. Put on one zero, their energies agreed within 0.13 meV per atom in nine of ten, but about one magnetic run in fifty ended in another state."}, "notes": ["The moments are spins alone, and a site's is that within a sphere whose radius is about 0.4 of its atom's shortest bond.", "A label such as Fe1 counts that element's sites, in the structure's order.", "In our tests on oxides, the gap in r²SCAN with a U missed measured ones by 0.5 eV on average, and was about as often too wide as too narrow."], "caution": "Some of these results are doubtful; see the notes after them.", "structure": {"cell": {"a": 11.324, "b": 11.862, "c": 7.765}, "sites": [["Fe", "4d", 0.1924, 0, 0], ["Fe", "4e", 0, 0.1343, 0.2957], ["As", "2a", 0, 0, 0.6612], ["As", "4c", 0.25, 0.25, 0.1416], ["O", "2b", 0, 0.5, 0.2468], ["O", "4d", 0.092, 0, 0.1906], ["O", "4d", 0.1208, 0, 0.7855], ["O", "4d", 0.405, 0, 0.3306], ["O", "4e", 0, 0.1147, 0.5347], ["O", "4e", 0, 0.2393, 0.8838], ["O", "4e", 0, 0.3219, 0.7937], ["O", "8f", 0.1287, 0.2337, 0.2624], ["O", "8f", 0.2275, 0.3636, 0.0143]], "relaxed_in": "r²SCAN+U (U = 2.5 eV on Fe)", "starting_structure": "a calculated one from the Alexandria database"}, "values": {"magnetic_order": "antiferromagnetic", "kind_of_order_is_decided_in_this_method": false, "net_moment_μB_per_formula_unit": 0.0, "site_moments_μB": {"Fe1": [3.75, -3.75], "Fe2": [3.84, -3.84], "O2": [0.4, -0.4], "O3": [0.11, -0.11], "O5": [0.11, -0.11], "O6": [0.54, -0.54], "O7": [0.59, -0.59], "O8": [0.11, -0.11], "O9": [0.11, -0.11]}, "list_of_orders": [{"order": "the ground state's order (spins opposed in none of the Fe2–Fe2 pairs at 3.20 Å, all of the Fe1–Fe2 pairs at 3.53 Å, none at 6.02 Å and all at 6.10 Å)", "energy_meV_per_magnetic_atom": -96}, {"order": "spins opposed in none of the Fe2–Fe2 pairs at 3.20 Å, all of the Fe1–Fe2 pairs at 3.53 Å, half at 6.02 Å and all at 6.10 Å", "energy_meV_per_magnetic_atom": -96}, {"order": "spins opposed in none of the Fe2–Fe2 pairs at 3.20 Å, all of the Fe1–Fe2 pairs at 3.53 Å, all at 6.02 Å and all at 6.10 Å", "energy_meV_per_magnetic_atom": -96}, {"order": "spins opposed in all of the Fe2–Fe2 pairs at 3.20 Å, half of the Fe1–Fe2 pairs at 3.53 Å, half at 6.02 Å and half at 6.10 Å", "energy_meV_per_magnetic_atom": -65}, {"order": "parallel spins", "energy_meV_per_magnetic_atom": 0}]}, "ground_state": {"method": "r²SCAN+U", "program": "dft", "energy_above_hull_meV_per_atom": 107}, "notes_on_the_results": {"notes": ["By their coarse meshes of k-points, the list's energies can be several meV off.", "The crystal's relaxation moved far from the starting structure.", "The crystal holds O₂ or O₃ units that are hardly reduced. They gain from oxygen's fitted energy without having reacted, so it looks more stable than it is.", "The magnetic order is undecided, since the lowest states are too close to rank with confidence. One of them has a net moment of 3.0 μB per formula unit, and the values are for another. Spins are parallel out to 3.19 Å, and opposed in all of the Fe1–Fe2 pairs at 3.54 Å and in none of the Fe1–Fe1 pairs at 4.36 Å. The spins form alternating (010) layers, 1.6 to 2.7 Å apart.", "This is the lowest state found from 19 collinear starts. The list's distances and energies, per Fe, are from rougher runs with fewer k-points, on the structure relaxed from parallel spins. With the two compared states relaxed and with the full k-points, this state lies 99 meV per Fe below parallel spins. The list leaves out further states, from −89 up."]}}